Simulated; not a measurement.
{"step": "CH2NH2* → CH2NH* + H*", "face": "NiAl(110)", "about": "Part of a network of reactions for the thermal atomic layer deposition of NiAl on itself. The slab was cut from the crystal at rev-vdW-DF2's lattice (a = 2.881 Å), and is 6.2 Å thick, with its lowest 50% of atoms held and Al and Ni outermost. In rev-vdW-DF2 it had the lowest surface energy of 8 endings of 5 low-index faces that aren't polar, each in its smallest cell, at chemical potentials midway between those of the film's equilibria with its two neighbouring solids. In rev-vdW-DF2's tests of this slab with Cl, CO and an adatom, a finer k-mesh than the energies' moved an energy of adsorption by up to 0.02 eV (1.2%), a wider cell (where the site was the same) by 0.01 eV (1.1%), and more held layers by 0.04 eV (2.9%), where the percentages are of those energies' mean size.", "method": "Plane-wave PAW DFT in our DFT code. rev-vdW-DF2 made the structures and vibrations, from starts that learned potentials proposed, and r²SCAN+rVV10, optB88-vdW and RPBE are single points on those structures. optB88-vdW is close kin to rev-vdW-DF2, so their agreement shows little, and RPBE has no dispersion, so it binds large fragments too weakly. A star marks what is adsorbed. Each fragment is alone in its cell on a clean face, where a film that grows is crowded and rough. Energies are electronic, with no zero-point energy unless they say so. The slab is Al32Ni32, with its lowest 32 atoms held, in a cell of 0.94 nm² by 22.5 Å, with a dipole correction. Its k-mesh is 2×2 shifted for structures and 3×3 for energies, which are extrapolated from a Gaussian smearing of 0.2 eV. Each energy had a search for lower electronic states. rev-vdW-DF2's also tested for a magnet, and the other methods have spin only where it found one. Wavenumbers are with the slab held still, so by the reduced mass the stretch of a bond to one of its atoms is too low, by up to about half where that atom is much the lighter. Reactants and products are each at their lowest found, and apart, from runs that aren't among those timed here. Atoms count as bonded within 1.22 times the sum of their covalent radii plus 0.1 Å, and hollows of different stacking aren't told apart.", "search": "The learned potential PET-MAD began 18 scans and 40 guesses with the bonds half made, and refined the lowest, which it also tried at 24 other places. Another learned potential climbed from 32 copies of the lowest tops. DFT tried 4 of the lowest paths, and a lower one may exist. Moves between sites and conformers are taken to be faster than the step. One calculator jumped between all these structures, which is the likely cause of any warning on its trajectory's energy.", "known_errors": ["Against 15 barriers of small molecules on Ru, Rh, Ir and NiAl, derived from measurements (three are those of functionals that match molecular beams, one of them RPBE), the mean absolute error was 0.41 eV (46% of the mean size) in rev-vdW-DF2, 0.50 (55%) in r²SCAN+rVV10, 0.35 (39%) in optB88-vdW and 0.16 (18%) in RPBE. On average rev-vdW-DF2 put the 7 from the gas 0.56 eV (77%) too low, the 5 splittings on the surface 0.29 eV (31%) too low and the 3 recombinations 0.28 eV (22%) too high. In rev-vdW-DF2, 29 differences between them of over 0.2 eV (0.87 on average) were 58% off, and 86% had the right sign. So rev-vdW-DF2 missed our pass mark (0.2 eV and 25%, with differences under 50% off and 85% right in sign). RPBE met it. Trends between faces are barely tested. No measured case had a halogen, a precursor or a large ligand, or was on Mo or a silicide.", "A random 162 steps were searched again on PET-MAD alone, about three times as hard and from another seed. In rev-vdW-DF2 its top was over 0.1 eV lower (about 14% of a typical barrier) in 24, and that much higher in 11. Only 10 of the lower ones were converged saddles that lead to the products, and those were at most 0.5 eV lower.", "As a test of the program alone, VASP made r²SCAN+rVV10 single points on the same structures for 1099 steps of smaller fragments without spin. Its barriers differed from our DFT code's by a mean 0.004 eV (0.6% of their mean size), and by at most 0.03."], "outcome": "The top is a saddle that was converged on DFT's forces, with a negative curvature along its mode. DFT relaxations from its two sides gave the structures before and after it. Those could stop at 0.05 eV/Å, so either may be a shelf and no true minimum.", "top_above_the_reactants_eV": {"rev-vdW-DF2": 1.03, "r²SCAN+rVV10": 1.06, "optB88-vdW": 1.06, "RPBE": 1.16, "range": "0.13 eV, 12% of their mean size (0.03 eV without RPBE)"}, "reaction_energy_eV": {"rev-vdW-DF2": 0.03, "r²SCAN+rVV10": -0.04, "optB88-vdW": -0.01, "RPBE": 0.22, "range": "0.26 eV, of values near zero (0.07 eV without RPBE)", "signs": "differ, but only by RPBE's"}, "rates": {"about": "By transition-state theory, at kT/h over the highest in free energy of the top and the two sides, with no tunnelling, diffusion or count of equivalent paths. Where two fragments meet, a constant is per site, and is to be multiplied by both coverages. The adsorbate's atoms vibrate harmonically on a rigid slab, with imaginary modes and those under 50 cm⁻¹ raised to that, which understates the entropy of what is loosely bound.", "°C": [200, 300, 400], "forward": {"rev-vdW-DF2_zero_point_change_to_the_top_eV": -0.25, "rev-vdW-DF2_prefactor_over_the_top_at_300_°C_per_s": "5.5e+12", "log10_rate_constant_per_s": {"rev-vdW-DF2": [4.3, 5.9, 7.0], "r²SCAN+rVV10": [4.1, 5.6, 6.8], "optB88-vdW": [4.0, 5.6, 6.7], "RPBE": [3.0, 4.8, 6.0], "range": [1.3, 1.1, 1.0], "range_without_RPBE": [0.3, 0.3, 0.3]}}, "backward": {"rev-vdW-DF2_zero_point_change_to_the_top_eV": -0.09, "rev-vdW-DF2_prefactor_over_the_top_at_300_°C_per_s": "2.2e+13", "log10_rate_constant_per_s": {"rev-vdW-DF2": [3.5, 5.3, 6.6], "r²SCAN+rVV10": [2.5, 4.5, 5.9], "optB88-vdW": [2.8, 4.8, 6.1], "RPBE": [4.2, 5.9, 7.1], "range": [1.7, 1.4, 1.2], "range_without_RPBE": [1.0, 0.8, 0.7]}}}, "in_rev-vdW-DF2": {"apart": {"CH2NH2*": "C to 1 Ni; N to 1 Al", "CH2NH*": "C to 1 Al; N to 1 Al and 1 Ni", "H*": "H to 1 Al and 2 Ni"}, "along_the_path": {"before": {"eV_against_the_top_on_the_structures_mesh": -0.95, "parting_N4–H5_Å": 1.03, "bonded": "C to 1 Al and 1 Ni; N to 1 Al"}, "top": {"eV_against_the_top_on_the_structures_mesh": 0.0, "parting_N4–H5_Å": 1.62, "bonded": "C to 1 Al and 1 Ni; N to 1 Al; H to 1 Ni"}, "after": {"eV_against_the_top_on_the_structures_mesh": -0.81, "parting_N4–H5_Å": 2.81, "bonded": "C to 1 Al and 1 Ni; N to 1 Al and 1 Ni; H to 1 Al and 2 Ni"}}, "at_the_top": {"bonds_to_the_slab_Å": {"C1–Ni(s)": [2.1], "C1–Al(s)": [2.36], "N4–Al(s)": [1.91], "H5–Ni(s)": [1.58]}, "own_bonds_Å": {"C1–H2": 1.1, "C1–H3": 1.12, "C1–N4": 1.43, "N4–H6": 1.02}, "bader_charge_e": -1.0, "bader_charges_e": {"C1": -0.1, "H2": 0.02, "H3": 0.03, "N4": -1.26, "H5": -0.06, "H6": 0.37}, "work_function_eV": {"clean": 4.89, "with_it": 4.29}, "d_band_centre_of_the_bonded_atoms_when_clean_eV": -1.53, "largest_move_of_a_slab_atom_Å": 0.17, "wavenumbers_cm-1": "516i 159 215 267 337 357 468 535 754 946 1047 1086 1214 1235 1378 2751 2936 3394", "structure_Å": "C1 0.00 0.00 1.75; H2 0.36 0.80 2.42; H3 0.66 -0.88 1.93; N4 -1.39 -0.30 1.83; H5 -2.03 1.00 1.10; H6 -1.86 -0.21 2.74; Al(s) -0.14 1.57 -0.01; Ni(s) 0.74 -0.71 -0.09; Al(s) -1.93 -0.90 0.10; Ni(s) -2.67 1.60 -0.21"}}, "run_times": ["a search for a fragment's poses with the learned potential PET-MAD (70 atoms): 125 s on 16 vCPUs (AMD EPYC).", "a search for a step's saddles with the learned potential PET-MAD (70 atoms): 631 s on 16 vCPUs (AMD EPYC).", "rev-vdW-DF2 search for a saddle and its ends in our DFT code, with the learned potential PET-MAD choosing the steps, 2 runs (70 atoms): 297 to 545 s each on 16 vCPUs (AMD EPYC).", "rev-vdW-DF2 relaxation of a slab in our DFT code (64 atoms): 23 s on 16 vCPUs (AMD EPYC).", "rev-vdW-DF2 single point on a slab in our DFT code, with a search for lower electronic states, 3 runs (64 to 70 atoms): 11 to 169 s each on 16 vCPUs (AMD EPYC).", "r²SCAN+rVV10 single point on a slab in our DFT code, with a search for lower electronic states, 2 runs (64 to 70 atoms): 71 to 94 s each on 16 vCPUs (AMD EPYC).", "optB88-vdW single point on a slab in our DFT code, with a search for lower electronic states, 2 runs (64 to 70 atoms): 18 to 34 s each on 16 vCPUs (AMD EPYC).", "RPBE single point on a slab in our DFT code, with a search for lower electronic states, 2 runs (64 to 70 atoms): 17 to 34 s each on 16 vCPUs (AMD EPYC).", "searches for saddles and their ends with a learned potential, and not DFT (70 atoms): 19 s on one shared H100.", "rev-vdW-DF2 force constants of an adsorbate by finite differences in our DFT code (70 atoms): 380 s on 16 vCPUs (AMD EPYC)."]}